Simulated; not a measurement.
{"subject": "InGaZnO₄ with Hf on 11.1% of the Ga sites (1.4×10²¹ cm⁻³)", "series": ["Dopants on 11.1% of the Ga sites of InGaZnO₄ (1.4×10²¹ cm⁻³)", "Hf on Ga in InGaZnO₄"], "host": {"name": "InGaZnO₄", "space_group": "R3m", "conventional_vectors_ang": {"a": [-1.655, 2.867, 0.0], "b": [3.311, 0.0, 0.0], "c": [0.0, 0.0, -25.765]}, "about": "Its lattice was relaxed beforehand in our DFT code, with r²SCAN. It's a crystal with its Ga and Zn in separate layers. Real IGZO has those mixed, and in transistors is mostly amorphous.", "conduction_edge_at": "Γ", "valence_edge_at": "0.33 of the way from Γ to Z"}, "cell": {"about": "One neutral dopant in a periodic cell with the undoped lattice, so the dopants form an ordered array, all of them substitutional, with no pairs, clusters or compensating defects. It doesn't show whether so much can be dissolved, or how much of it would be active in a real sample. In particular, one neutral dopant can't form a negative DX centre by taking another's electron.", "formula": "Zn9In9Ga8O36Hf", "nearest_dopants_apart_ang": 9.9, "vectors_ang": [[-4.966, 8.601, 0.0], [9.932, 0.0, 0.0], [4.966, -0.956, -8.588]]}, "structure": {"method": "r²SCAN in VASP 6.6.1 (our patched build), on a k-mesh of 3×3×3, through Γ, with our own optimiser. PBEsol first relaxed 6 starts with no symmetry in a cell of 63 atoms: the dopant on its site, with its neighbours moved out or in, with a bond broken in either of two ways, and shaken. r²SCAN then relaxed the lowest few there, each with the symmetry that it nearly had, and the best once more with no symmetry and a bond stretched. A form with less symmetry is taken only if it's lower by about 0.03 eV. In r²SCAN, a dopant whose valence differs from the replaced atom's began with a moment, and unless one is given lost it, or was lower without it. A hybrid's own relaxation, which wasn't run, might trap a carrier that this leaves free.", "site": "Ga site, beside 5 O", "point_group": "m", "dopant's_move_ang": 0.02, "bonds_ang": ["O 1.966", "O 1.968", "O 1.968", "O 2.040", "O 2.054"], "the_replaced_atom's_bonds_ang": ["O 1.911", "O 1.911", "O 1.911", "O 1.954", "O 1.971"], "atoms_near_the_dopant_ang": ["Hf 0.000 0.000 0.000", "O 0.000 -1.966 0.002", "O -1.703 0.986 0.004", "O 1.702 0.986 0.004", "O 0.000 -0.005 2.040", "O 0.000 -0.001 -2.054", "Zn -1.696 0.990 -2.570", "Zn 1.696 0.990 -2.570", "Zn 0.000 -1.963 -2.589", "Ga 1.682 -2.898 0.025", "Ga -1.682 -2.898 0.025", "Ga 3.352 -0.008 0.024", "Ga -3.352 -0.008 0.024", "Ga -1.669 2.912 0.028", "Ga 1.669 2.912 0.028", "In -1.667 0.965 3.104", "In 1.667 0.965 3.104", "In 0.000 -1.929 3.133", "O 3.311 -1.912 -0.004", "O -3.311 -1.912 -0.004", "O 0.000 3.825 -0.009", "O 3.303 0.006 -1.946", "O -3.303 0.006 -1.946", "O 1.638 -2.850 1.972", "O -1.638 -2.850 1.972", "O 1.645 -2.865 -1.944", "O -1.645 -2.865 -1.944", "O 3.293 0.005 1.966", "O -3.293 0.005 1.966", "O -1.661 2.866 -1.941", "O 1.661 2.866 -1.941", "O -1.646 2.855 1.972", "O 1.646 2.855 1.972"], "notes": ["This cell's shape keeps only a mirror of the crystal's symmetry."]}, "lattice_strain": {"method": "r²SCAN in VASP 6.6.1 (our patched build): the doped cell's stress, less the undoped cell's and corrected for the plane waves' cutoff and the forces left on its atoms, over the host's stiffness. This is the strain that would free the cell, to first order, averaged over the dopant's orientations. It includes the free carriers' own effect. The bands below are at the undoped lattice, and the gap's further change is the undoped host's under this strain, in r²SCAN.", "known_error": "Against measured lattices, for 17 dopants in Si, Ge, diamond, GaAs, GaSb and two oxides, the median error in the strain over the dopants' density was 0.25 Å³, or 9%, with every sign right, which passed our check. In those oxides, Nb's in SrTiO₃ was 1% too large, and Sn's in In₂O₃ 37% too small. It has no layered host.", "mean_linear_strain_percent": 0.582, "by_axis_percent": {"across c": 0.601, "along c": 0.544}, "linear_strain_over_the_dopants'_density_ang3": 4.27, "gap's_further_change_eV": -0.066}, "bands": {"method": "Each method is a self-consistent run in VASP 6.6.1 (our patched build) on the structure above, with a Gaussian smearing of 0.08 eV and no spin–orbit coupling. Our own script unfolds its orbitals by projecting them on the host's Bloch states. A doped cell's band edge is where most of the weight of the host's edge state has gone, so the dopant's own states may lie in the gap beyond it. Where the dopant splits degenerate states, an edge or valley is the mean of those that fold onto one k-point of the cell. Changes are from the same cell with no dopant, and an edge's own shift is against the mean potential at the cores of the host's atoms beyond the dopant's neighbours. A share on an atom is that of the weight within all the atoms' spheres. Carriers count as free where over half of their orbital (or 35%, if that gives a whole number of them) lies on the host's few states nearest the edge, or nearly all on its nearest dozen, and the edge itself holds some. Two filled orbitals that share one such state evenly count as one. The plane waves reach 430 eV, with the PAW files Ga_d_GW, Hf_pv, In_d_GW, O_GW and Zn_GW. The undoped host's Fermi surface for that many carriers comes from fine k-meshes of its primitive cell, in the same method, at 0 K, and gives the rigid bands' values. The unfolded band's shift and slope at one pair of k-points then give the values with the dopant, and those with the same carriers in a uniform background in its place. Those points lie away from the array's Bragg planes, on HSE06's surface for the nearest of 0.5, 1, 2 or 3 carriers in the cell. An ordered array also slows an orbital just by mixing in the host's states that it folds nearby, as a random alloy wouldn't. So the slope is divided by that which the same mixture of up to 14 of the nearest would have in the rigid bands. The Fermi level and the edges keep the array's repulsion between those states, except among nearly level ones, whose mean is taken. The optical mass is ne²/ε₀ωp², with ωp unscreened, so a measured plasma edge lies lower by about √ε∞. It has no enhancement by phonons. None of these functionals has the carriers' dynamical screening, which narrows a real doped crystal's gap, and only the hybrid has part of their exchange. The absorption edge is the lowest vertical transition that the carriers don't block, whether or not it's allowed, with no excitons or band tails. The band that holds no carriers is taken to shift as its edge does. The array folds host states near the conduction edge onto each other, and the dopant's self-consistent potential mixes them. The scattering potential is the root-mean-square matrix element between those that first become nearly level, about 1.51 eV from the edge and 0.73 Å⁻¹ apart, times the cell's volume. Where a second band is nearly level at the same wavevector, the mean includes the element with it too, which may be zero by symmetry. In the Born approximation the rate of scattering between them goes as its square. It isn't a mobility, and says nothing of scattering between other states. It's left out where the dopant mixes them strongly with further levels.", "known_error": "The masses missed our check against measured plasma energies: for 10 pairs of host and dopant, HSE06's median error was 32%, and the meta-GGAs' 19 to 34%. In HSE06, Mo in In₂O₃ got no mass, and counts as a miss. P in Ge was within 1%, Sn in In₂O₃ about 10% too light, C in GaAs 45% too heavy, and Nb in SrTiO₃ 65% too light. Two labs' masses for Al in ZnO themselves differ by a factor of 1.8. The rise of the absorption edge, or of the Fermi level over the valence edge, missed our check: for 10 donors in oxides and GaN, HSE06's was always above the measured one, by a median of 0.24 eV, or 82%, and the meta-GGAs' by 0.23 to 0.29 eV. It had the right order in 39 of the 41 pairs of one lab's samples that differ by over 0.05 eV. The gap's narrowing by carriers missed our check: for Si in β-Ga₂O₃ and Zn in GaAs, HSE06 gave only about 12% of that inferred from measurements, and the meta-GGAs about 5%. In our tests on F in ZnO and Al in Si, a cutoff of 620 eV with finer grids moved the meta-GGAs' change of gap, Fermi level and mass by at most 1%. For Al in 54 atoms of Si, a finer k-mesh moved HSE06's by 3%, 1% and under 1%. The array's shape matters. For 147 dopants in two shapes of cell, scaled to one concentration, r²SCAN's change of gap differed by a median of 0.012 eV (28% of it), and for one in ten by over 0.04 eV, or more than its own size. Between two shapes of cell, for 120 donors and acceptors in r²SCAN, the dopant's effect on the Fermi level differed by a median of 0.006 eV (2% of its depth), and for one in ten by over 0.04 eV (9%). Its effect on the mass differed by under 4% of the mass for nine in ten.", "HSE06, a screened hybrid": {"k_mesh": "2×2×2, shifted off Γ", "spin": "It was run without spin.", "outcome": "Each dopant gives 1 free electron to the host's conduction band, or 1.4×10²¹ cm⁻³.", "undoped_gap_eV": 2.995, "gap_change_eV": -0.041, "conduction_edge": {"shift_eV": -0.102, "weight_kept_percent": 98, "on_the_dopant_percent": 1.2}, "valence_edge": {"shift_eV": -0.061, "weight_kept_percent": 95, "on_the_dopant_percent": 0.3}, "free_electrons": {"with_the_dopant": {"fermi_level_above_the_conduction_edge_eV": 1.333, "fermi_level_above_the_valence_edge_eV": 4.287, "absorption_edge's_rise_eV": 1.301, "optical_mass_in_electron_masses": 0.447, "unscreened_plasma_energy_eV": 2.05}, "undoped_in_a_uniform_background": {"gap_change_eV": -0.13, "fermi_level_above_the_conduction_edge_eV": 1.374, "absorption_edge's_rise_eV": 1.253, "optical_mass_in_electron_masses": 0.441, "unscreened_plasma_energy_eV": 2.06}, "undoped_with_rigid_bands": {"fermi_level_above_the_conduction_edge_eV": 1.329, "absorption_edge's_rise_eV": 1.338, "optical_mass_in_electron_masses": 0.453, "optical_mass_by_axis": {"across c": 0.424, "along c": 0.526}, "unscreened_plasma_energy_eV": 2.04, "states_at_the_fermi_level_per_eV_cm3": 2e+21}}, "band_at_the_fermi_surface": {"slope_over_the_undoped_band's": 1.01, "with_only_the_seven_nearest_put_down_to_the_array": 1.01, "with_the_array's_own_slowing": 1.01, "weight_kept_percent": 98, "on_the_dopant_percent": 1.1, "mostly_in_its_shell": "s", "on_the_replaced_atom_when_undoped_percent": 1.8}, "scattering_potential_for_electrons_eV_ang3": 42.0}, "r²SCAN, a meta-GGA": {"k_mesh": "5×5×5, through Γ", "spin": "It was run without spin.", "outcome": "Each dopant gives 1 free electron to the host's conduction band, or 1.4×10²¹ cm⁻³.", "undoped_gap_eV": 1.749, "gap_change_eV": 0.094, "conduction_edge": {"shift_eV": 0.036, "weight_kept_percent": 98, "on_the_dopant_percent": 1.2}, "valence_edge": {"shift_eV": -0.058, "weight_kept_percent": 96, "on_the_dopant_percent": 0.3}, "free_electrons": {"with_the_dopant": {"fermi_level_above_the_conduction_edge_eV": 1.299, "fermi_level_above_the_valence_edge_eV": 3.142, "absorption_edge's_rise_eV": 1.401, "optical_mass_in_electron_masses": 0.47, "unscreened_plasma_energy_eV": 2.0}, "undoped_in_a_uniform_background": {"gap_change_eV": -0.002, "fermi_level_above_the_conduction_edge_eV": 1.344, "absorption_edge's_rise_eV": 1.351, "optical_mass_in_electron_masses": 0.463, "unscreened_plasma_energy_eV": 2.01}, "undoped_with_rigid_bands": {"fermi_level_above_the_conduction_edge_eV": 1.338, "absorption_edge's_rise_eV": 1.346, "optical_mass_in_electron_masses": 0.464, "optical_mass_by_axis": {"across c": 0.444, "along c": 0.512}, "unscreened_plasma_energy_eV": 2.01, "states_at_the_fermi_level_per_eV_cm3": 2.1e+21}}, "band_at_the_fermi_surface": {"slope_over_the_undoped_band's": 0.99, "with_only_the_seven_nearest_put_down_to_the_array": 0.99, "with_the_array's_own_slowing": 0.98, "weight_kept_percent": 98, "on_the_dopant_percent": 1.1, "mostly_in_its_shell": "s", "on_the_replaced_atom_when_undoped_percent": 1.8}, "scattering_potential_for_electrons_eV_ang3": 43.0}, "TASK, a meta-GGA made for band gaps": {"k_mesh": "5×5×5, through Γ", "spin": "It was run without spin.", "outcome": "Each dopant gives 1 free electron to the host's conduction band, or 1.4×10²¹ cm⁻³.", "undoped_gap_eV": 2.672, "gap_change_eV": 0.066, "conduction_edge": {"shift_eV": -0.003, "weight_kept_percent": 98, "on_the_dopant_percent": 1.2}, "valence_edge": {"shift_eV": -0.069, "weight_kept_percent": 96, "on_the_dopant_percent": 0.2}, "free_electrons": {"with_the_dopant": {"fermi_level_above_the_conduction_edge_eV": 1.222, "fermi_level_above_the_valence_edge_eV": 3.959, "absorption_edge's_rise_eV": 1.299, "optical_mass_in_electron_masses": 0.477, "unscreened_plasma_energy_eV": 1.99}, "undoped_in_a_uniform_background": {"gap_change_eV": -0.034, "fermi_level_above_the_conduction_edge_eV": 1.262, "absorption_edge's_rise_eV": 1.239, "optical_mass_in_electron_masses": 0.47, "unscreened_plasma_energy_eV": 2.0}, "undoped_with_rigid_bands": {"fermi_level_above_the_conduction_edge_eV": 1.249, "absorption_edge's_rise_eV": 1.26, "optical_mass_in_electron_masses": 0.474, "optical_mass_by_axis": {"across c": 0.443, "along c": 0.549}, "unscreened_plasma_energy_eV": 1.99, "states_at_the_fermi_level_per_eV_cm3": 2.1e+21}}, "band_at_the_fermi_surface": {"slope_over_the_undoped_band's": 0.99, "with_only_the_seven_nearest_put_down_to_the_array": 0.99, "with_the_array's_own_slowing": 0.98, "weight_kept_percent": 97, "on_the_dopant_percent": 1.1, "mostly_in_its_shell": "s", "on_the_replaced_atom_when_undoped_percent": 2.1}, "scattering_potential_for_electrons_eV_ang3": 48.0}, "LAK, a meta-GGA made for gaps and bonding": {"k_mesh": "5×5×5, through Γ", "spin": "It was run without spin.", "outcome": "Each dopant gives 1 free electron to the host's conduction band, or 1.4×10²¹ cm⁻³.", "undoped_gap_eV": 1.981, "gap_change_eV": 0.107, "conduction_edge": {"shift_eV": 0.048, "weight_kept_percent": 98, "on_the_dopant_percent": 1.2}, "valence_edge": {"shift_eV": -0.059, "weight_kept_percent": 96, "on_the_dopant_percent": 0.3}, "free_electrons": {"with_the_dopant": {"fermi_level_above_the_conduction_edge_eV": 1.271, "fermi_level_above_the_valence_edge_eV": 3.359, "absorption_edge's_rise_eV": 1.386, "optical_mass_in_electron_masses": 0.469, "unscreened_plasma_energy_eV": 2.0}, "undoped_in_a_uniform_background": {"gap_change_eV": 0.017, "fermi_level_above_the_conduction_edge_eV": 1.312, "absorption_edge's_rise_eV": 1.337, "optical_mass_in_electron_masses": 0.463, "unscreened_plasma_energy_eV": 2.02}, "undoped_with_rigid_bands": {"fermi_level_above_the_conduction_edge_eV": 1.309, "absorption_edge's_rise_eV": 1.317, "optical_mass_in_electron_masses": 0.464, "optical_mass_by_axis": {"across c": 0.443, "along c": 0.511}, "unscreened_plasma_energy_eV": 2.01, "states_at_the_fermi_level_per_eV_cm3": 2.1e+21}}, "band_at_the_fermi_surface": {"slope_over_the_undoped_band's": 0.99, "with_only_the_seven_nearest_put_down_to_the_array": 0.99, "with_the_array's_own_slowing": 0.98, "weight_kept_percent": 98, "on_the_dopant_percent": 1.1, "mostly_in_its_shell": "s", "on_the_replaced_atom_when_undoped_percent": 1.9}, "scattering_potential_for_electrons_eV_ang3": 40.0}, "agreement": "The methods agree on the number of free carriers. At the undoped lattice the gap narrows in HSE06, and widens in r²SCAN, TASK and LAK. Against the rigid bands', the optical mass changes by no more than 8% in HSE06, r²SCAN, TASK and LAK."}, "run_times": ["PBEsol relaxation of a doped cell in VASP, 6 runs (63 atoms): 485 to 1,662 s each on 8 vCPUs (AMD EPYC).", "r²SCAN relaxation of a doped cell in VASP, 6 runs (63 atoms): 340 to 5,617 s each on 32 vCPUs (AMD EPYC, Intel Xeon).", "r²SCAN bands of the doped cell in VASP (63 atoms): 2,013 s on 32 vCPUs (Intel Xeon).", "r²SCAN stress of the doped cell in VASP (63 atoms): 3,788 s on 32 vCPUs (Intel Xeon).", "r²SCAN stress of the undoped cell in VASP (63 atoms): 3,792 s on 32 vCPUs (AMD EPYC).", "r²SCAN bands of the undoped cell in VASP (63 atoms): 2,263 s on 32 vCPUs (AMD EPYC).", "r²SCAN bands of the undoped cell with carriers in a uniform background in VASP (63 atoms): 2,370 s on 32 vCPUs (AMD EPYC).", "TASK bands of the doped cell in VASP (63 atoms): 9,643 s on 32 vCPUs (AMD EPYC).", "TASK bands of the undoped cell in VASP (63 atoms): 4,301 s on 32 vCPUs (AMD EPYC).", "TASK bands of the undoped cell with carriers in a uniform background in VASP (63 atoms): 6,111 s on 32 vCPUs (AMD EPYC).", "LAK bands of the doped cell in VASP (63 atoms): 1,928 s on 32 vCPUs (Intel Xeon).", "LAK bands of the undoped cell in VASP (63 atoms): 1,437 s on 32 vCPUs (Intel Xeon).", "LAK bands of the undoped cell with carriers in a uniform background in VASP (63 atoms): 2,678 s on 32 vCPUs (AMD EPYC).", "HSE06 bands of the doped cell in VASP (63 atoms): 5,667 s on 32 vCPUs (AMD EPYC).", "HSE06 bands of the undoped cell in VASP (63 atoms): 5,249 s on 32 vCPUs (AMD EPYC).", "HSE06 bands of the undoped cell with carriers in a uniform background in VASP (63 atoms): 11,354 s on 32 vCPUs (Intel Xeon)."]}